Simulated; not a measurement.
{"material": "amorphous Ti₀.₇Al₀.₃O₁.₃₅N₀.₃₄ on GaN", "family": "amorphous insulators on GaN and silicon carbide", "design": {"channel": "GaN", "host": "Ti", "guest": "Al", "share": 0.3, "nitrogen": 0.2}, "what": "one periodic stack of amorphous Ti₀.₇Al₀.₃O₁.₃₅N₀.₃₄ and GaN(0001), with two interfaces", "formula": "Al13Ga120Ti31H18N137O65", "method": "Quenched from the melt with the learned potential PET-MAD, and partly relaxed in r²SCAN with the channel's inner planes held. The barriers use this stack's line-up, HSE06 edges for the channel, and dielectric-dependent PBE0 edges for the vibrating glass. The channel is two mirrored halves, whose backs are capped with hydrogen and face each other across a gap.", "check_against_measurements": {"summary": "Barriers for holes were compared with 18 photoemission values from three groups, mostly of simple oxides on GaN. A change of insulator within one group's values was 0.63 eV off, against 1.03 eV for predicting no change, but among the metal oxides alone it was hardly better than predicting no change. Barriers for electrons failed the same check (1.6 eV off, no better than no change), and oxynitrides, the interface's own dipole and the other properties are unchecked.", "properties": {"barrier for holes": {"bar": "missed, with an error in a change of 0.63 eV, where 0.5 was allowed and predicting no change gives 1.03", "least_change_taken_as_resolved": "0.65 eV"}}, "failed": {"barrier for electrons": "an error in a change of 1.63 eV, against a bar of 0.50 and 1.60 for predicting no change"}}, "known_limit": "Against 12 measured cases on GaN and SiC, ten of this method's conduction edges were within about 0.8 eV, as often high as low. MgO's was about 3 eV too low, and that of an oxide of Al and Ti 1.5 eV too high. So a change in the barrier for electrons between insulators was no better than predicting none.", "caveats": ["By our own rule, a cell is partly crystallised if its cations' strongest Bragg peak is over half a perfect crystal's. Glassy ones have 0.15 to 0.4 of it, and some lie between.", "The hybrid's gaps of these glasses can miss those of real films by about 2 eV either way. Silica's is 9.9 eV against a measured 8.9 (Afanas'ev and Stesmans, 2000), and MgO's barriers on GaN are 2.3 eV for holes and 0.1 for electrons, against a measured 1.2 and 2.8 (Supardan and colleagues, 2019)."], "why_null": "On GaN, this method put the conduction edge about 3 eV too low for MgO, and 1.5 eV too high for an oxide of Al and Ti, so it gives no barrier for electrons for insulators like those.", "against_photoemission": "This very pair wasn't compared. In the check's TiO₂ on GaN, the insulator's conduction edge over the channel's valence edge is 0.53 eV above one group's measured value, and the barrier for holes is 0.34 eV above one group's measured value. Nitrogen moves the valence edge, and this design may miss by another amount.", "quench_ps": 13.8, "partly_crystallised": false, "strongest_bragg_peak_of_the_cations": 0.262, "barriers_ev": {"electrons": null, "holes": 0.057}, "r2scan_gap_at_one_k_point_ev": 1.994, "largest_force_left_ev_angstrom": 0.114, "structure_from_learned_potential": {"lattice_angstrom": [[9.567, 5.524, 0.0], [-9.567, 5.524, 0.0], [0.0, 0.0, 45.658]], "sites_fractional": [["Ga", 0.9917, 0.4973, 0.6145], ["Ga", 0.1638, 0.838, 0.615], ["Ga", 0.9912, 0.9952, 0.6138], ["Ga", 0.164, 0.3359, 0.6125], ["Ga", 0.3318, 0.6708, 0.6118], ["Ga", 0.329, 0.1662, 0.6137], ["Ga", 0.4979, 0.5012, 0.6107], ["Ga", 0.664, 0.8331, 0.6137], ["Ga", 0.4938, 0.9995, 0.6147], ["Ga", 0.6599, 0.3355, 0.6149], ["Ga", 0.8249, 0.6622, 0.615], ["Ga", 0.8369, 0.1703, 0.617], ["N", 0.1609, 0.6676, 0.6014], ["N", 0.3283, 0.9996, 0.5992], ["N", 0.16, 0.1649, 0.601], ["N", 0.3303, 0.5026, 0.5991], ["N", 0.4993, 0.8367, 0.5999], ["N", 0.4942, 0.332, 0.5991], ["N", 0.6651, 0.6677, 0.5991], ["N", 0.8302, 0.0036, 0.6006], ["N", 0.6666, 0.1683, 0.6029], ["N", 0.8259, 0.4982, 0.5998], ["N", 0.9934, 0.829, 0.6009], ["N", 0.9976, 0.3351, 0.5999], ["Ga", 0.1651, 0.6668, 0.5579], ["Ga", 0.3326, 0.9996, 0.5572], ["Ga", 0.166, 0.1661, 0.5577], ["Ga", 0.3329, 0.5002, 0.5566], ["Ga", 0.5006, 0.8344, 0.5573], ["Ga", 0.4996, 0.3325, 0.557], ["Ga", 0.6676, 0.6674, 0.557], ["Ga", 0.8331, 0.0012, 0.5578], ["Ga", 0.6673, 0.1671, 0.5588], ["Ga", 0.832, 0.4998, 0.5576], ["Ga", 0.9991, 0.8322, 0.5579], ["Ga", 0.999, 0.3333, 0.5575], ["N", 0.0, 0.5, 0.5436], ["N", 0.1667, 0.8333, 0.5436], ["N", 0.0, 0.0, 0.5436], ["N", 0.1667, 0.3333, 0.5436], ["N", 0.3333, 0.6667, 0.5436], ["N", 0.3333, 0.1667, 0.5436], ["N", 0.5, 0.5, 0.5436], ["N", 0.6667, 0.8333, 0.5436], ["N", 0.5, 0.0, 0.5436], ["N", 0.6667, 0.3333, 0.5436], ["N", 0.8333, 0.6667, 0.5436], ["N", 0.8333, 0.1667, 0.5436], ["Ga", 0.0, 0.5, 0.5007], ["Ga", 0.1667, 0.8333, 0.5007], ["Ga", 0.0, 0.0, 0.5007], ["Ga", 0.1667, 0.3333, 0.5007], ["Ga", 0.3333, 0.6667, 0.5007], ["Ga", 0.3333, 0.1667, 0.5007], ["Ga", 0.5, 0.5, 0.5007], ["Ga", 0.6667, 0.8333, 0.5007], ["Ga", 0.5, 0.0, 0.5007], ["Ga", 0.6667, 0.3333, 0.5007], ["Ga", 0.8333, 0.6667, 0.5007], ["Ga", 0.8333, 0.1667, 0.5007], ["N", 0.1667, 0.6667, 0.4867], ["N", 0.3333, 1.0, 0.4867], ["N", 0.1667, 0.1667, 0.4867], ["N", 0.3333, 0.5, 0.4867], ["N", 0.5, 0.8333, 0.4867], ["N", 0.5, 0.3333, 0.4867], ["N", 0.6667, 0.6667, 0.4867], ["N", 0.8333, 1.0, 0.4867], ["N", 0.6667, 0.1667, 0.4867], ["N", 0.8333, 0.5, 0.4867], ["N", 0.0, 0.8333, 0.4867], ["N", 1.0, 0.3333, 0.4867], ["Ga", 0.1667, 0.6667, 0.4439], ["Ga", 0.3333, 1.0, 0.4439], ["Ga", 0.1667, 0.1667, 0.4439], ["Ga", 0.3333, 0.5, 0.4439], ["Ga", 0.5, 0.8333, 0.4439], ["Ga", 0.5, 0.3333, 0.4439], ["Ga", 0.6667, 0.6667, 0.4439], ["Ga", 0.8333, 1.0, 0.4439], ["Ga", 0.6667, 0.1667, 0.4439], ["Ga", 0.8333, 0.5, 0.4439], ["Ga", 0.0, 0.8333, 0.4439], ["Ga", 1.0, 0.3333, 0.4439], ["N", 0.0, 0.5, 0.4298], ["N", 0.1667, 0.8333, 0.4298], ["N", 0.0, 0.0, 0.4298], ["N", 0.1667, 0.3333, 0.4298], ["N", 0.3333, 0.6667, 0.4298], ["N", 0.3333, 0.1667, 0.4298], ["N", 0.5, 0.5, 0.4298], ["N", 0.6667, 0.8333, 0.4298], ["N", 0.5, 0.0, 0.4298], ["N", 0.6667, 0.3333, 0.4298], ["N", 0.8333, 0.6667, 0.4298], ["N", 0.8333, 0.1667, 0.4298], ["Ga", 0.0, 0.5, 0.387], ["Ga", 0.1667, 0.8333, 0.387], ["Ga", 0.0, 0.0, 0.387], ["Ga", 0.1667, 0.3333, 0.387], ["Ga", 0.3333, 0.6667, 0.387], ["Ga", 0.3333, 0.1667, 0.387], ["Ga", 0.5, 0.5, 0.387], ["Ga", 0.6667, 0.8333, 0.387], ["Ga", 0.5, 0.0, 0.387], ["Ga", 0.6667, 0.3333, 0.387], ["Ga", 0.8333, 0.6667, 0.387], ["Ga", 0.8333, 0.1667, 0.387], ["N", 0.1667, 0.6667, 0.373], ["N", 0.3333, 1.0, 0.373], ["N", 0.1667, 0.1667, 0.373], ["N", 0.3333, 0.5, 0.373], ["N", 0.5, 0.8333, 0.373], ["N", 0.5, 0.3333, 0.373], ["N", 0.6667, 0.6667, 0.373], ["N", 0.8333, 1.0, 0.373], ["N", 0.6667, 0.1667, 0.373], ["N", 0.8333, 0.5, 0.373], ["N", 0.0, 0.8333, 0.373], ["N", 1.0, 0.3333, 0.373], ["H", 0.3333, 1.0, 0.3506], ["H", 0.1667, 0.1667, 0.3506], ["H", 0.3333, 0.5, 0.3506], ["H", 0.5, 0.8333, 0.3506], ["H", 0.6667, 0.6667, 0.3506], ["H", 0.6667, 0.1667, 0.3506], ["H", 0.8333, 0.5, 0.3506], ["H", 0.0, 0.8333, 0.3506], ["H", 1.0, 0.3333, 0.3506], ["Ga", 0.0032, 0.4998, 0.0001], ["Ga", 0.1725, 0.8363, 0.0023], ["Ga", 0.0029, 0.9975, 0.9986], ["Ga", 0.1699, 0.3393, 0.9981], ["Ga", 0.3408, 0.6694, 0.002], ["Ga", 0.3385, 0.1691, 0.001], ["Ga", 0.504, 0.4992, 0.0009], ["Ga", 0.6731, 0.8375, 0.9995], ["Ga", 0.5031, 0.0008, 0.0014], ["Ga", 0.6742, 0.3348, 0.0027], ["Ga", 0.8397, 0.6676, 0.9995], ["Ga", 0.8408, 0.1674, 0.9975], ["N", 0.171, 0.6675, 0.0136], ["N", 0.3367, 0.0029, 0.0156], ["N", 0.1684, 0.1688, 0.0117], ["N", 0.3377, 0.4991, 0.0146], ["N", 0.5071, 0.8376, 0.0152], ["N", 0.5052, 0.3347, 0.0147], ["N", 0.6718, 0.667, 0.0135], ["N", 0.8401, 0.0013, 0.0139], ["N", 0.6735, 0.1669, 0.0135], ["N", 0.8393, 0.5028, 0.015], ["N", 0.0039, 0.8347, 0.0144], ["N", 0.0028, 0.3339, 0.0138], ["Ga", 0.1669, 0.6663, 0.0569], ["Ga", 0.334, 0.0006, 0.0576], ["Ga", 0.1661, 0.167, 0.0559], ["Ga", 0.3335, 0.4991, 0.057], ["Ga", 0.5015, 0.8341, 0.0573], ["Ga", 0.5006, 0.3338, 0.0574], ["Ga", 0.6676, 0.6671, 0.0565], ["Ga", 0.8343, 0.0004, 0.0563], ["Ga", 0.6684, 0.1663, 0.0566], ["Ga", 0.8347, 0.5011, 0.0573], ["Ga", 0.9999, 0.8339, 0.0569], ["Ga", 0.0, 0.3328, 0.0563], ["N", 0.0, 0.5, 0.0709], ["N", 0.1667, 0.8333, 0.0709], ["N", 0.0, 0.0, 0.0709], ["N", 0.1667, 0.3333, 0.0709], ["N", 0.3333, 0.6667, 0.0709], ["N", 0.3333, 0.1667, 0.0709], ["N", 0.5, 0.5, 0.0709], ["N", 0.6667, 0.8333, 0.0709], ["N", 0.5, 0.0, 0.0709], ["N", 0.6667, 0.3333, 0.0709], ["N", 0.8333, 0.6667, 0.0709], ["N", 0.8333, 0.1667, 0.0709], ["Ga", 0.0, 0.5, 0.1138], ["Ga", 0.1667, 0.8333, 0.1138], ["Ga", 0.0, 0.0, 0.1138], ["Ga", 0.1667, 0.3333, 0.1138], ["Ga", 0.3333, 0.6667, 0.1138], ["Ga", 0.3333, 0.1667, 0.1138], ["Ga", 0.5, 0.5, 0.1138], ["Ga", 0.6667, 0.8333, 0.1138], ["Ga", 0.5, 0.0, 0.1138], ["Ga", 0.6667, 0.3333, 0.1138], ["Ga", 0.8333, 0.6667, 0.1138], ["Ga", 0.8333, 0.1667, 0.1138], ["N", 0.1667, 0.6667, 0.1278], ["N", 0.3333, 1.0, 0.1278], ["N", 0.1667, 0.1667, 0.1278], ["N", 0.3333, 0.5, 0.1278], ["N", 0.5, 0.8333, 0.1278], ["N", 0.5, 0.3333, 0.1278], ["N", 0.6667, 0.6667, 0.1278], ["N", 0.8333, 1.0, 0.1278], ["N", 0.6667, 0.1667, 0.1278], ["N", 0.8333, 0.5, 0.1278], ["N", 0.0, 0.8333, 0.1278], ["N", 1.0, 0.3333, 0.1278], ["Ga", 0.1667, 0.6667, 0.1706], ["Ga", 0.3333, 1.0, 0.1706], ["Ga", 0.1667, 0.1667, 0.1706], ["Ga", 0.3333, 0.5, 0.1706], ["Ga", 0.5, 0.8333, 0.1706], ["Ga", 0.5, 0.3333, 0.1706], ["Ga", 0.6667, 0.6667, 0.1706], ["Ga", 0.8333, 1.0, 0.1706], ["Ga", 0.6667, 0.1667, 0.1706], ["Ga", 0.8333, 0.5, 0.1706], ["Ga", 0.0, 0.8333, 0.1706], ["Ga", 1.0, 0.3333, 0.1706], ["N", 0.0, 0.5, 0.1847], ["N", 0.1667, 0.8333, 0.1847], ["N", 0.0, 0.0, 0.1847], ["N", 0.1667, 0.3333, 0.1847], ["N", 0.3333, 0.6667, 0.1847], ["N", 0.3333, 0.1667, 0.1847], ["N", 0.5, 0.5, 0.1847], ["N", 0.6667, 0.8333, 0.1847], ["N", 0.5, 0.0, 0.1847], ["N", 0.6667, 0.3333, 0.1847], ["N", 0.8333, 0.6667, 0.1847], ["N", 0.8333, 0.1667, 0.1847], ["Ga", 0.0, 0.5, 0.2275], ["Ga", 0.1667, 0.8333, 0.2275], ["Ga", 0.0, 0.0, 0.2275], ["Ga", 0.1667, 0.3333, 0.2275], ["Ga", 0.3333, 0.6667, 0.2275], ["Ga", 0.3333, 0.1667, 0.2275], ["Ga", 0.5, 0.5, 0.2275], ["Ga", 0.6667, 0.8333, 0.2275], ["Ga", 0.5, 0.0, 0.2275], ["Ga", 0.6667, 0.3333, 0.2275], ["Ga", 0.8333, 0.6667, 0.2275], ["Ga", 0.8333, 0.1667, 0.2275], ["N", 0.1667, 0.6667, 0.2416], ["N", 0.3333, 1.0, 0.2416], ["N", 0.1667, 0.1667, 0.2416], ["N", 0.3333, 0.5, 0.2416], ["N", 0.5, 0.8333, 0.2416], ["N", 0.5, 0.3333, 0.2416], ["N", 0.6667, 0.6667, 0.2416], ["N", 0.8333, 1.0, 0.2416], ["N", 0.6667, 0.1667, 0.2416], ["N", 0.8333, 0.5, 0.2416], ["N", 0.0, 0.8333, 0.2416], ["N", 1.0, 0.3333, 0.2416], ["H", 0.3333, 1.0, 0.2639], ["H", 0.1667, 0.1667, 0.2639], ["H", 0.3333, 0.5, 0.2639], ["H", 0.5, 0.8333, 0.2639], ["H", 0.6667, 0.6667, 0.2639], ["H", 0.6667, 0.1667, 0.2639], ["H", 0.8333, 0.5, 0.2639], ["H", 0.0, 0.8333, 0.2639], ["H", 1.0, 0.3333, 0.2639], ["O", 0.7988, 0.7348, 0.7585], ["O", 0.823, 0.4725, 0.6976], ["Ti", 0.5541, 0.3626, 0.9398], ["O", 0.6413, 0.6391, 0.6994], ["Ti", 0.658, 0.7336, 0.7814], ["N", 0.7354, 0.604, 0.8094], ["N", 0.6143, 0.1065, 0.8199], ["Al", 0.948, 0.0216, 0.8712], ["O", 0.4888, 0.7153, 0.9091], ["N", 0.4063, 0.3513, 0.8053], ["Ti", 0.5418, 0.4971, 0.8293], ["N", 0.4507, 0.9875, 0.6551], ["O", 0.9908, 0.4873, 0.9594], ["Ti", 0.0409, 0.8399, 0.9367], ["Ti", 0.7843, 0.8353, 0.6837], ["Al", 0.903, 0.0519, 0.8035], ["O", 0.4717, 0.3731, 0.6993], ["O", 0.1425, 0.117, 0.8693], ["N", 0.7599, 0.9547, 0.7059], ["Al", 0.9642, 0.7822, 0.7415], ["O", 0.9424, 0.4774, 0.6532], ["Al", 0.4958, 0.1741, 0.8265], ["O", 0.7445, 0.914, 0.7878], ["O", 0.9869, 0.6688, 0.9134], ["O", 0.6799, 0.6777, 0.8615], ["N", 0.8848, 0.2163, 0.799], ["O", 0.6879, 0.4759, 0.9155], ["Ti", 0.042, 0.599, 0.8778], ["O", 0.4856, 0.2013, 0.9147], ["O", 0.4263, 0.9482, 0.9062], ["O", 0.9807, 0.9597, 0.9561], ["O", 0.369, 0.1864, 0.9607], ["O", 0.8659, 0.3602, 0.8441], ["O", 0.4895, 0.5083, 0.6512], ["Ti", 0.2197, 0.3071, 0.7923], ["O", 0.8936, 0.9405, 0.8336], ["O", 0.438, 0.8616, 0.7054], ["N", 0.1871, 0.7832, 0.8731], ["O", 0.3843, 0.1077, 0.7932], ["O", 0.1261, 0.5358, 0.8461], ["Ti", 0.3018, 0.2245, 0.7124], ["O", 0.9228, 0.5014, 0.7977], ["Al", 0.156, 0.5235, 0.7103], ["Ti", 0.4768, 0.1485, 0.6736], ["O", 0.3271, 0.1505, 0.6536], ["O", 0.7967, 0.6272, 0.6558], ["O", 0.5151, 0.5015, 0.9584], ["Al", 0.883, 0.2123, 0.8956], ["N", 0.6579, 0.3277, 0.78], ["Ti", 0.1895, 0.9545, 0.8669], ["N", 0.3933, 0.4746, 0.8621], ["Ti", 0.5124, 0.6628, 0.8731], ["O", 0.1964, 0.6015, 0.9087], ["Ti", 0.3239, 0.8121, 0.6751], ["Ti", 0.9503, 0.6271, 0.6812], ["O", 0.9207, 0.605, 0.7463], ["Al", 0.5222, 0.1104, 0.8878], ["Ti", 0.2021, 0.3037, 0.8721], ["Ti", 0.7002, 0.1735, 0.784], ["O", 0.308, 0.2838, 0.7519], ["O", 0.6007, 0.3558, 0.8415], ["Al", 0.7633, 0.1732, 0.8443], ["O", 0.0109, 0.3584, 0.7006], ["Al", 0.8414, 0.9941, 0.9436], ["O", 0.6386, 0.0659, 0.7506], ["Ti", 0.8594, 0.5114, 0.9348], ["O", 0.6803, 0.8255, 0.6527], ["Al", 0.0456, 0.2453, 0.6777], ["Ti", 0.4742, 0.3007, 0.7733], ["Ti", 0.7732, 0.5339, 0.7694], ["Ti", 0.5011, 0.5551, 0.7267], ["Ti", 0.3348, 0.7672, 0.8915], ["N", 0.6833, 0.8357, 0.9579], ["O", 0.8887, 0.2055, 0.6568], ["N", 0.1299, 0.1529, 0.6949], ["Ti", 0.1066, 0.9718, 0.6793], ["O", 0.078, 0.1338, 0.7902], ["O", 0.8963, 0.1462, 0.8583], ["O", 0.3376, 0.0807, 0.7054], ["N", 0.4025, 0.7255, 0.8566], ["Ti", 0.856, 0.7567, 0.8469], ["O", 0.8618, 0.15, 0.9583], ["Al", 0.6189, 0.4897, 0.6735], ["O", 0.1459, 0.9124, 0.8277], ["O", 0.3963, 0.087, 0.859], ["O", 0.3439, 0.6706, 0.6533], ["N", 0.9082, 0.6185, 0.8549], ["O", 0.6735, 0.1793, 0.6921], ["O", 0.183, 0.8703, 0.9616], ["O", 0.3169, 0.5122, 0.7035], ["O", 0.1945, 0.6027, 0.7439], ["O", 0.9656, 0.866, 0.8783], ["O", 0.913, 0.3986, 0.9082], ["O", 0.8838, 0.6694, 0.9599], ["Ti", 0.5235, 0.6799, 0.9465], ["O", 0.5062, 0.6338, 0.8127], ["Ti", 0.3212, 0.6624, 0.7706], ["O", 0.1586, 0.8446, 0.6564], ["Ti", 0.6315, 0.01, 0.7131], ["N", 0.0881, 0.3131, 0.8995], ["O", 0.1862, 0.9647, 0.9127], ["O", 0.866, 0.0361, 0.9058], ["O", 0.6908, 0.3639, 0.962], ["O", 0.5829, 0.482, 0.7532], ["Ti", 0.359, 0.0332, 0.9399], ["Al", 0.8465, 0.3289, 0.6805], ["Al", 0.3442, 0.5145, 0.6653], ["O", 0.1621, 0.3306, 0.8334], ["O", 0.3027, 0.8026, 0.7888], ["O", 0.1391, 0.655, 0.6908], ["N", 0.2168, 0.4883, 0.7929], ["O", 0.6151, 0.3341, 0.6551], ["N", 0.9723, 0.8166, 0.7013], ["N", 0.4974, 0.6789, 0.7537], ["Ti", 0.2917, 0.5484, 0.8338], ["O", 0.1134, 0.89, 0.7628], ["O", 0.4712, 0.004, 0.9621], ["Ti", 0.0978, 0.4346, 0.9309], ["O", 0.971, 0.9615, 0.6543], ["Ti", 0.0028, 0.4041, 0.8122], ["Ti", 0.2308, 0.9204, 0.7921], ["Ti", 0.795, 0.4743, 0.8301], ["O", 0.1767, 0.3845, 0.959], ["O", 0.6966, 0.1575, 0.8818], ["O", 0.3786, 0.6779, 0.9631], ["O", 0.1846, 0.3666, 0.6531]]}, "structure_after_r2scan": {"lattice_angstrom": [[9.567, 5.524, 0.0], [-9.567, 5.524, 0.0], [0.0, 0.0, 45.658]], "sites_fractional": [["Ga", 0.992, 0.4967, 0.6145], ["Ga", 0.1639, 0.8379, 0.6152], ["Ga", 0.9904, 0.9935, 0.6142], ["Ga", 0.1644, 0.3354, 0.6127], ["Ga", 0.332, 0.6702, 0.6121], ["Ga", 0.3308, 0.1666, 0.6138], ["Ga", 0.4982, 0.5013, 0.6108], ["Ga", 0.6635, 0.8325, 0.6142], ["Ga", 0.4936, 0.9985, 0.6151], ["Ga", 0.6609, 0.3359, 0.6153], ["Ga", 0.8251, 0.6615, 0.6155], ["Ga", 0.8377, 0.1697, 0.617], ["N", 0.1614, 0.6675, 0.6016], ["N", 0.3287, 0.9995, 0.5993], ["N", 0.1601, 0.1638, 0.6014], ["N", 0.3305, 0.5022, 0.5992], ["N", 0.499, 0.8359, 0.5999], ["N", 0.4956, 0.3328, 0.5992], ["N", 0.6658, 0.6679, 0.5993], ["N", 0.83, 0.0024, 0.6008], ["N", 0.667, 0.1683, 0.6032], ["N", 0.8267, 0.4982, 0.6], ["N", 0.9935, 0.8284, 0.6009], ["N", 0.9983, 0.3347, 0.5999], ["Ga", 0.1652, 0.6669, 0.5581], ["Ga", 0.3327, 0.9996, 0.5574], ["Ga", 0.1659, 0.1659, 0.558], ["Ga", 0.3329, 0.5003, 0.5567], ["Ga", 0.5006, 0.8345, 0.5574], ["Ga", 0.4999, 0.3327, 0.5571], ["Ga", 0.6678, 0.6675, 0.5572], ["Ga", 0.833, 0.001, 0.558], ["Ga", 0.6673, 0.1671, 0.559], ["Ga", 0.832, 0.4999, 0.5577], ["Ga", 0.999, 0.8321, 0.558], ["Ga", 0.9991, 0.3333, 0.5576], ["N", 0.0, 0.5, 0.5436], ["N", 0.1667, 0.8333, 0.5436], ["N", 0.0, 0.0, 0.5436], ["N", 0.1667, 0.3333, 0.5436], ["N", 0.3333, 0.6667, 0.5436], ["N", 0.3333, 0.1667, 0.5436], ["N", 0.5, 0.5, 0.5436], ["N", 0.6667, 0.8333, 0.5436], ["N", 0.5, 0.0, 0.5436], ["N", 0.6667, 0.3333, 0.5436], ["N", 0.8333, 0.6667, 0.5436], ["N", 0.8333, 0.1667, 0.5436], ["Ga", 0.0, 0.5, 0.5007], ["Ga", 0.1667, 0.8333, 0.5007], ["Ga", 0.0, 0.0, 0.5007], ["Ga", 0.1667, 0.3333, 0.5007], ["Ga", 0.3333, 0.6667, 0.5007], ["Ga", 0.3333, 0.1667, 0.5007], ["Ga", 0.5, 0.5, 0.5007], ["Ga", 0.6667, 0.8333, 0.5007], ["Ga", 0.5, 0.0, 0.5007], ["Ga", 0.6667, 0.3333, 0.5007], ["Ga", 0.8333, 0.6667, 0.5007], ["Ga", 0.8333, 0.1667, 0.5007], ["N", 0.1667, 0.6667, 0.4867], ["N", 0.3333, 1.0, 0.4867], ["N", 0.1667, 0.1667, 0.4867], ["N", 0.3333, 0.5, 0.4867], ["N", 0.5, 0.8333, 0.4867], ["N", 0.5, 0.3333, 0.4867], ["N", 0.6667, 0.6667, 0.4867], ["N", 0.8333, 1.0, 0.4867], ["N", 0.6667, 0.1667, 0.4867], ["N", 0.8333, 0.5, 0.4867], ["N", 0.0, 0.8333, 0.4867], ["N", 1.0, 0.3333, 0.4867], ["Ga", 0.1667, 0.6667, 0.4439], ["Ga", 0.3333, 1.0, 0.4439], ["Ga", 0.1667, 0.1667, 0.4439], ["Ga", 0.3333, 0.5, 0.4439], ["Ga", 0.5, 0.8333, 0.4439], ["Ga", 0.5, 0.3333, 0.4439], ["Ga", 0.6667, 0.6667, 0.4439], ["Ga", 0.8333, 1.0, 0.4439], ["Ga", 0.6667, 0.1667, 0.4439], ["Ga", 0.8333, 0.5, 0.4439], ["Ga", 0.0, 0.8333, 0.4439], ["Ga", 1.0, 0.3333, 0.4439], ["N", 0.0, 0.5, 0.4298], ["N", 0.1667, 0.8333, 0.4298], ["N", 0.0, 0.0, 0.4298], ["N", 0.1667, 0.3333, 0.4298], ["N", 0.3333, 0.6667, 0.4298], ["N", 0.3333, 0.1667, 0.4298], ["N", 0.5, 0.5, 0.4298], ["N", 0.6667, 0.8333, 0.4298], ["N", 0.5, 0.0, 0.4298], ["N", 0.6667, 0.3333, 0.4298], ["N", 0.8333, 0.6667, 0.4298], ["N", 0.8333, 0.1667, 0.4298], ["Ga", 0.0, 0.5, 0.387], ["Ga", 0.1667, 0.8333, 0.387], ["Ga", 0.0, 0.0, 0.387], ["Ga", 0.1667, 0.3333, 0.387], ["Ga", 0.3333, 0.6667, 0.387], ["Ga", 0.3333, 0.1667, 0.387], ["Ga", 0.5, 0.5, 0.387], ["Ga", 0.6667, 0.8333, 0.387], ["Ga", 0.5, 0.0, 0.387], ["Ga", 0.6667, 0.3333, 0.387], ["Ga", 0.8333, 0.6667, 0.387], ["Ga", 0.8333, 0.1667, 0.387], ["N", 0.1667, 0.6667, 0.373], ["N", 0.3333, 1.0, 0.373], ["N", 0.1667, 0.1667, 0.373], ["N", 0.3333, 0.5, 0.373], ["N", 0.5, 0.8333, 0.373], ["N", 0.5, 0.3333, 0.373], ["N", 0.6667, 0.6667, 0.373], ["N", 0.8333, 1.0, 0.373], ["N", 0.6667, 0.1667, 0.373], ["N", 0.8333, 0.5, 0.373], ["N", 0.0, 0.8333, 0.373], ["N", 1.0, 0.3333, 0.373], ["H", 0.3333, 1.0, 0.3506], ["H", 0.1667, 0.1667, 0.3506], ["H", 0.3333, 0.5, 0.3506], ["H", 0.5, 0.8333, 0.3506], ["H", 0.6667, 0.6667, 0.3506], ["H", 0.6667, 0.1667, 0.3506], ["H", 0.8333, 0.5, 0.3506], ["H", 0.0, 0.8333, 0.3506], ["H", 1.0, 0.3333, 0.3506], ["Ga", 0.0018, 0.4981, 0.0001], ["Ga", 0.1709, 0.8349, 0.0024], ["Ga", 0.0009, 0.9953, 0.9985], ["Ga", 0.1682, 0.3378, 0.998], ["Ga", 0.3399, 0.6681, 0.0018], ["Ga", 0.3371, 0.1678, 0.0009], ["Ga", 0.5024, 0.4977, 0.0006], ["Ga", 0.6711, 0.8351, 0.9994], ["Ga", 0.5012, 0.9994, 0.0014], ["Ga", 0.6727, 0.3336, 0.0027], ["Ga", 0.8381, 0.6659, 0.9996], ["Ga", 0.8394, 0.1651, 0.9976], ["N", 0.1701, 0.6662, 0.0136], ["N", 0.3351, 0.0019, 0.0157], ["N", 0.1668, 0.1672, 0.0117], ["N", 0.3364, 0.4978, 0.0145], ["N", 0.5056, 0.8361, 0.0151], ["N", 0.504, 0.3336, 0.0147], ["N", 0.6703, 0.6652, 0.0135], ["N", 0.8385, 0.9992, 0.0139], ["N", 0.6724, 0.1657, 0.0134], ["N", 0.8383, 0.5014, 0.015], ["N", 0.0026, 0.8332, 0.0145], ["N", 0.0013, 0.3322, 0.0139], ["Ga", 0.1668, 0.6662, 0.0568], ["Ga", 0.3337, 0.0005, 0.0576], ["Ga", 0.1658, 0.1668, 0.0557], ["Ga", 0.3333, 0.4989, 0.0569], ["Ga", 0.5014, 0.834, 0.0572], ["Ga", 0.5004, 0.3337, 0.0573], ["Ga", 0.6674, 0.6668, 0.0564], ["Ga", 0.834, 0.0001, 0.0563], ["Ga", 0.6682, 0.1661, 0.0565], ["Ga", 0.8346, 0.501, 0.0572], ["Ga", 0.9997, 0.8337, 0.0569], ["Ga", 0.9998, 0.3326, 0.0563], ["N", 0.0, 0.5, 0.0709], ["N", 0.1667, 0.8333, 0.0709], ["N", 0.0, 0.0, 0.0709], ["N", 0.1667, 0.3333, 0.0709], ["N", 0.3333, 0.6667, 0.0709], ["N", 0.3333, 0.1667, 0.0709], ["N", 0.5, 0.5, 0.0709], ["N", 0.6667, 0.8333, 0.0709], ["N", 0.5, 0.0, 0.0709], ["N", 0.6667, 0.3333, 0.0709], ["N", 0.8333, 0.6667, 0.0709], ["N", 0.8333, 0.1667, 0.0709], ["Ga", 0.0, 0.5, 0.1138], ["Ga", 0.1667, 0.8333, 0.1138], ["Ga", 0.0, 0.0, 0.1138], ["Ga", 0.1667, 0.3333, 0.1138], ["Ga", 0.3333, 0.6667, 0.1138], ["Ga", 0.3333, 0.1667, 0.1138], ["Ga", 0.5, 0.5, 0.1138], ["Ga", 0.6667, 0.8333, 0.1138], ["Ga", 0.5, 0.0, 0.1138], ["Ga", 0.6667, 0.3333, 0.1138], ["Ga", 0.8333, 0.6667, 0.1138], ["Ga", 0.8333, 0.1667, 0.1138], ["N", 0.1667, 0.6667, 0.1278], ["N", 0.3333, 1.0, 0.1278], ["N", 0.1667, 0.1667, 0.1278], ["N", 0.3333, 0.5, 0.1278], ["N", 0.5, 0.8333, 0.1278], ["N", 0.5, 0.3333, 0.1278], ["N", 0.6667, 0.6667, 0.1278], ["N", 0.8333, 1.0, 0.1278], ["N", 0.6667, 0.1667, 0.1278], ["N", 0.8333, 0.5, 0.1278], ["N", 0.0, 0.8333, 0.1278], ["N", 1.0, 0.3333, 0.1278], ["Ga", 0.1667, 0.6667, 0.1706], ["Ga", 0.3333, 1.0, 0.1706], ["Ga", 0.1667, 0.1667, 0.1706], ["Ga", 0.3333, 0.5, 0.1706], ["Ga", 0.5, 0.8333, 0.1706], ["Ga", 0.5, 0.3333, 0.1706], ["Ga", 0.6667, 0.6667, 0.1706], ["Ga", 0.8333, 1.0, 0.1706], ["Ga", 0.6667, 0.1667, 0.1706], ["Ga", 0.8333, 0.5, 0.1706], ["Ga", 0.0, 0.8333, 0.1706], ["Ga", 1.0, 0.3333, 0.1706], ["N", 0.0, 0.5, 0.1847], ["N", 0.1667, 0.8333, 0.1847], ["N", 0.0, 0.0, 0.1847], ["N", 0.1667, 0.3333, 0.1847], ["N", 0.3333, 0.6667, 0.1847], ["N", 0.3333, 0.1667, 0.1847], ["N", 0.5, 0.5, 0.1847], ["N", 0.6667, 0.8333, 0.1847], ["N", 0.5, 0.0, 0.1847], ["N", 0.6667, 0.3333, 0.1847], ["N", 0.8333, 0.6667, 0.1847], ["N", 0.8333, 0.1667, 0.1847], ["Ga", 0.0, 0.5, 0.2275], ["Ga", 0.1667, 0.8333, 0.2275], ["Ga", 0.0, 0.0, 0.2275], ["Ga", 0.1667, 0.3333, 0.2275], ["Ga", 0.3333, 0.6667, 0.2275], ["Ga", 0.3333, 0.1667, 0.2275], ["Ga", 0.5, 0.5, 0.2275], ["Ga", 0.6667, 0.8333, 0.2275], ["Ga", 0.5, 0.0, 0.2275], ["Ga", 0.6667, 0.3333, 0.2275], ["Ga", 0.8333, 0.6667, 0.2275], ["Ga", 0.8333, 0.1667, 0.2275], ["N", 0.1667, 0.6667, 0.2416], ["N", 0.3333, 1.0, 0.2416], ["N", 0.1667, 0.1667, 0.2416], ["N", 0.3333, 0.5, 0.2416], ["N", 0.5, 0.8333, 0.2416], ["N", 0.5, 0.3333, 0.2416], ["N", 0.6667, 0.6667, 0.2416], ["N", 0.8333, 1.0, 0.2416], ["N", 0.6667, 0.1667, 0.2416], ["N", 0.8333, 0.5, 0.2416], ["N", 0.0, 0.8333, 0.2416], ["N", 1.0, 0.3333, 0.2416], ["H", 0.3333, 1.0, 0.2639], ["H", 0.1667, 0.1667, 0.2639], ["H", 0.3333, 0.5, 0.2639], ["H", 0.5, 0.8333, 0.2639], ["H", 0.6667, 0.6667, 0.2639], ["H", 0.6667, 0.1667, 0.2639], ["H", 0.8333, 0.5, 0.2639], ["H", 0.0, 0.8333, 0.2639], ["H", 1.0, 0.3333, 0.2639], ["O", 0.7898, 0.7325, 0.7599], ["O", 0.8318, 0.4711, 0.6986], ["Ti", 0.5494, 0.3561, 0.9396], ["O", 0.643, 0.6392, 0.6998], ["Ti", 0.6477, 0.7315, 0.7825], ["N", 0.7288, 0.5976, 0.8111], ["N", 0.6125, 0.1083, 0.819], ["Al", 0.9415, 0.0141, 0.8708], ["O", 0.4857, 0.709, 0.9082], ["N", 0.3933, 0.3504, 0.8052], ["Ti", 0.5325, 0.4873, 0.8293], ["N", 0.4532, 0.9842, 0.6558], ["O", 0.9876, 0.4846, 0.9598], ["Ti", 0.0351, 0.8312, 0.9371], ["Ti", 0.7782, 0.8325, 0.6837], ["Al", 0.8966, 0.0467, 0.8035], ["O", 0.4733, 0.3763, 0.6995], ["O", 0.1363, 0.1138, 0.8691], ["N", 0.7565, 0.9501, 0.707], ["Al", 0.9534, 0.7769, 0.7427], ["O", 0.944, 0.4749, 0.6533], ["Al", 0.4841, 0.1606, 0.8274], ["O", 0.7343, 0.912, 0.7887], ["O", 0.9827, 0.662, 0.914], ["O", 0.679, 0.6757, 0.8624], ["N", 0.8832, 0.2147, 0.7987], ["O", 0.6839, 0.4702, 0.9155], ["Ti", 0.0405, 0.5994, 0.8774], ["O", 0.4825, 0.1947, 0.9151], ["O", 0.4212, 0.9408, 0.9073], ["O", 0.9768, 0.9546, 0.9566], ["O", 0.3662, 0.1837, 0.9608], ["O", 0.8612, 0.3532, 0.8453], ["O", 0.4899, 0.5089, 0.6512], ["Ti", 0.2063, 0.303, 0.7931], ["O", 0.8873, 0.9338, 0.8335], ["O", 0.4359, 0.8545, 0.7064], ["N", 0.1842, 0.7788, 0.8736], ["O", 0.3764, 0.1055, 0.7943], ["O", 0.1201, 0.5355, 0.8456], ["Ti", 0.3053, 0.2214, 0.7114], ["O", 0.9058, 0.4891, 0.7985], ["Al", 0.156, 0.5217, 0.7102], ["Ti", 0.4824, 0.1493, 0.6736], ["O", 0.3386, 0.1571, 0.6535], ["O", 0.7957, 0.6252, 0.6562], ["O", 0.5123, 0.4973, 0.9585], ["Al", 0.8741, 0.2027, 0.8959], ["N", 0.6476, 0.3208, 0.7768], ["Ti", 0.1729, 0.943, 0.8675], ["N", 0.3853, 0.4731, 0.8622], ["Ti", 0.5098, 0.6632, 0.8716], ["O", 0.1889, 0.594, 0.9089], ["Ti", 0.3267, 0.8108, 0.6757], ["Ti", 0.9515, 0.624, 0.6813], ["O", 0.9122, 0.6018, 0.7481], ["Al", 0.5142, 0.1006, 0.8881], ["Ti", 0.1942, 0.2995, 0.8716], ["Ti", 0.6987, 0.1743, 0.7831], ["O", 0.3029, 0.2713, 0.7507], ["O", 0.5869, 0.345, 0.8409], ["Al", 0.7564, 0.1662, 0.8444], ["O", 0.0135, 0.3548, 0.7006], ["Al", 0.8385, 0.9886, 0.9436], ["O", 0.6362, 0.0606, 0.7504], ["Ti", 0.8531, 0.5031, 0.9349], ["O", 0.6715, 0.8237, 0.6533], ["Al", 0.0481, 0.2421, 0.6776], ["Ti", 0.4615, 0.2943, 0.7734], ["Ti", 0.7628, 0.5268, 0.7708], ["Ti", 0.5006, 0.5564, 0.7273], ["Ti", 0.3308, 0.7606, 0.8925], ["N", 0.6801, 0.8299, 0.958], ["O", 0.8916, 0.203, 0.6567], ["N", 0.1304, 0.1465, 0.6943], ["Ti", 0.0964, 0.9617, 0.6793], ["O", 0.0716, 0.1256, 0.7905], ["O", 0.8887, 0.1379, 0.8583], ["O", 0.351, 0.0843, 0.7057], ["N", 0.3953, 0.7244, 0.8563], ["Ti", 0.8474, 0.7471, 0.8452], ["O", 0.8592, 0.1442, 0.9585], ["Al", 0.618, 0.4913, 0.6735], ["O", 0.1364, 0.9023, 0.8276], ["O", 0.3893, 0.077, 0.8598], ["O", 0.344, 0.6691, 0.6534], ["N", 0.8976, 0.6091, 0.8558], ["O", 0.6781, 0.1791, 0.6921], ["O", 0.1794, 0.8653, 0.9618], ["O", 0.3171, 0.5124, 0.7037], ["O", 0.1835, 0.5951, 0.7441], ["O", 0.9659, 0.8619, 0.8775], ["O", 0.8998, 0.3809, 0.9106], ["O", 0.8798, 0.6651, 0.9601], ["Ti", 0.5214, 0.6752, 0.9458], ["O", 0.5023, 0.6332, 0.8145], ["Ti", 0.3126, 0.6606, 0.7704], ["O", 0.1559, 0.8445, 0.6565], ["Ti", 0.6291, 0.0072, 0.7128], ["N", 0.0811, 0.3078, 0.8991], ["O", 0.1818, 0.9591, 0.9133], ["O", 0.861, 0.0285, 0.9058], ["O", 0.6869, 0.3596, 0.9621], ["O", 0.5733, 0.4814, 0.7548], ["Ti", 0.354, 0.0282, 0.9401], ["Al", 0.8507, 0.3268, 0.6806], ["Al", 0.3449, 0.514, 0.6656], ["O", 0.1507, 0.3273, 0.833], ["O", 0.295, 0.8002, 0.7889], ["O", 0.1406, 0.6542, 0.6908], ["N", 0.2117, 0.4885, 0.7932], ["O", 0.6203, 0.3369, 0.6556], ["N", 0.9683, 0.8104, 0.702], ["N", 0.49, 0.6764, 0.7543], ["Ti", 0.286, 0.5469, 0.8338], ["O", 0.1042, 0.8867, 0.7633], ["O", 0.4667, 0.9998, 0.9625], ["Ti", 0.0895, 0.427, 0.9311], ["O", 0.962, 0.9534, 0.6545], ["Ti", 0.9955, 0.4001, 0.8127], ["Ti", 0.2223, 0.9175, 0.7923], ["Ti", 0.7851, 0.4638, 0.8317], ["O", 0.1718, 0.3804, 0.959], ["O", 0.6883, 0.1472, 0.8817], ["O", 0.3778, 0.6721, 0.963], ["O", 0.1866, 0.3656, 0.6533]]}, "definitions": "The barrier for holes is the channel's valence edge less the insulator's, and that for electrons is the insulator's conduction edge less the channel's. By our own rule, the glass's valence edge passes over one filled level for every 20 anions, which in oxides usually puts it 0.2 to 0.7 eV under the highest, and with nitrogen can put it further. Its conduction edge passes over up to as many empty levels that are spread over fewer than ten atoms.", "run_times": ["r²SCAN and HSE06 on the channel's crystal (4 atoms): 11 s on 16 vCPUs (Intel Xeon).", "melt, quench and vibrations of the glass with PET-MAD, 6 runs (110 atoms): 1,560 to 2,005 s each on 4 vCPUs (AMD EPYC).", "r²SCAN relaxation of the glass in the DFT code, 6 runs (110 atoms): 157 to 852 s each on 16 vCPUs (AMD EPYC).", "levels of the glass in the DFT code, once with HSE06 and twice with dielectric-dependent PBE0, 6 runs (110 atoms): 272 to 704 s each on 16 vCPUs (AMD EPYC, Intel Xeon).", "melt and quench of the insulator on the channel with PET-MAD, 10 runs (294 atoms): 1,050 to 2,943 s each on 16 vCPUs (AMD EPYC).", "r²SCAN relaxation of the stack in the DFT code, 10 runs (384 atoms): 366 to 888 s each on 16 vCPUs (AMD EPYC, Intel Xeon)."]}